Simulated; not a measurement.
{"formula": "FeCoSn2", "space_group": "P2/m", "property": "orbital make-up of the electronic states", "method": {"name": "r²SCAN, with Löwdin's projections of the states", "program": "our DFT code", "known_error": "In our tests on 61 crystals, our DFT code and VASP agreed within 0.05 eV on a centre and 1 point on a share nine times in ten, but another choice of orbitals often changes a share by 10 to 60% of itself, and typically moves a centre by 0.1 eV, or by 0.3 for an early metal's d and 0.7 for a metal's p."}, "notes": ["Our DFT code projects the states on free atoms' orbitals, made orthogonal by Löwdin's method, and our own script averages over energy, so counts and shares are approximate.", "A shell's centre is the mean energy of the middle 80% of its filled states, over all its element's atoms, and its marks are the means around their 10% and 90% points. Its count includes its share of the bonds, so a formally empty shell has one too.", "Energies are from the Fermi level, and states are counted down to −12 eV, or −17 for Sn 5s and Sn 5p. A shell may have gaps between its marks, so its centre is a mean and needn't be a level. Weight in a distant band can pull a mark far out, and the centre too.", "Densities of states are of both spins, and are converged to about 5%, except beside narrow peaks and in dips. Those at the Fermi level are averaged over about 0.1 eV, so beside a steep edge they take in its tail.", "The rest of the states lies in shells that aren't named, such as most elements' outer s, or in no orbital, as between the atoms. Most metals' empty p shells aren't projected on, so their neighbours' counts and shares take in part of that weight.", "These states are calculated without spin–orbit coupling, which would split Sn 5p.", "The remaining notes are on the crystal's structure and ground state.", "r²SCAN puts the magnetic metals Cr, Fe and Co too low in energy beside many of their compounds, so one that has been made can seem unstable, most of all where that element is among its competing phases. r²SCAN puts grey tin, the reference for Sn, about 0.1 eV per atom too far below white tin, the metal (against the real difference in Mehl et al., arXiv:2010.07168). So a metal's formation energy can be about 0.1 eV too high for each Sn atom, as our fit to measured intermetallics also finds, with a wide scatter. That changes its energy above the hull only where elemental Sn is a competing phase.", "r²SCAN can give a metal moments that are too large, or that the real one lacks, and can choose the wrong order."], "caution": "The crystal's structure or ground state is in some doubt; see the notes after the results.", "structure": {"cell": {"a": 5.176, "b": 4.36, "c": 9.415, "beta": 92.11}, "sites": [["Fe", "1a", 0, 0, 0], ["Fe", "1c", 0, 0, 0.5], ["Fe", "1d", 0.5, 0, 0], ["Co", "1g", 0.5, 0, 0.5], ["Co", "2m", 0.225, 0, 0.7443], ["Sn", "2m", 0.2703, 0, 0.2501], ["Sn", "2n", 0.2444, 0.5, 0.9079], ["Sn", "2n", 0.2599, 0.5, 0.586]], "relaxed_in": "r²SCAN", "starting_structure": "a calculated one from the Materials Project"}, "values": {"filled_shells": {"Fe 3d": {"electrons_per_atom": 6.8, "centre_eV": -2.86, "lower_mark_eV": -4.7, "upper_mark_eV": -0.9}, "Co 3d": {"electrons_per_atom": 8.0, "centre_eV": -2.09, "lower_mark_eV": -3.9, "upper_mark_eV": -0.7}, "Sn 5s": {"electrons_per_atom": 1.5, "centre_eV": -8.02, "lower_mark_eV": -10.5, "upper_mark_eV": -3.7}, "Sn 5p": {"electrons_per_atom": 2.8, "centre_eV": -3.76, "lower_mark_eV": -7.8, "upper_mark_eV": -1.2}}, "states_at_the_fermi_level_per_eV_per_atom": 0.38, "mean_states_per_eV_per_atom_in_ranges_from_the_fermi_level": {"−1.5 to 0 eV": 0.81, "−0.3 to 0 eV": 0.46, "0 to 0.3 eV": 0.42, "0 to 1.5 eV": 0.72}, "shares_at_the_fermi_level_percent": {"Co 3d": 35, "Fe 3d": 34, "Sn 5p": 23, "Sn 5s": 3, "the rest": 5}, "states_at_the_fermi_level_per_eV_per_atom_of_its_element": {"Fe 3d": 0.51, "Co 3d": 0.53, "Sn 5s": 0.023, "Sn 5p": 0.17}}, "ground_state": {"method": "r²SCAN", "program": "our DFT code", "energy_above_hull_meV_per_atom": 178, "magnetic_order": "antiferromagnetic"}, "notes_on_the_results": {"notes": ["Within 1.5 eV of the Fermi level the density of states, per eV and atom and averaged over about 0.1 eV, is highest (1.16) at the lower end of that range. Within 1.5 eV of the Fermi level it is lowest (0.37) at −0.05 eV.", "The remaining notes are on the crystal's structure and ground state.", "Against the structure on which the magnetic orders were first compared, the lowest one's relaxation strains the crystal by up to 1.7% and shifts atoms by up to 0.09 Å."]}, "run_times": {"this_property": ["Our DFT code, r²SCAN single point with density of states (24 atoms, 112 k-points, 728-point k-mesh for the density of states, spin-polarised): 3.6 min on 16 vCPUs (AMD EPYC)."]}}